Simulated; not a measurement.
{"series": "Responses to fields and strains: GaN with 4 Zn on cation sites and 4 Zr on cation sites, in a cell of 48 formula units, as a film", "what_changes": "the strain", "about": "These values are gathered from the members' own records, and the series may have further members that aren't given here. A pair of members is compared in the methods that have both. The methods disagree on it if two put it in opposite orders, each by more than any stated margin, and it's otherwise too close to tell if one is within that margin. Signs are counted likewise. A percentage is null where the mean size is within the margin. Agreement between methods doesn't show that they're right.", "quantities": [{"quantity": "the wurtzite phase's static permittivity along c", "methods_and_checks": ["DFT, for one domain at 0 K, from structures that the learned potential PET-MAD proposed. Each functional has its own relaxations. Against measurements, the static permittivity of stress-free cells in r²SCAN+rVV10 had errors of +0 to +1% (2 values) in GaN."], "members": [{"member": "-2%", "r²SCAN+rVV10": 12.13, "r²SCAN": 12.23, "PBEsol": 12.83, "LDA": 12.37}, {"member": "0%", "r²SCAN+rVV10": 12.95, "r²SCAN": 13.07, "PBEsol": 13.79, "LDA": 13.29}, {"member": "2%", "r²SCAN+rVV10": 13.71, "r²SCAN": 13.85, "PBEsol": 14.77, "LDA": 14.17}], "agreement": {"margin": 0.05, "all methods": {"on_each_member's_sign": {"agree": 3, "disagree": 0}, "on_each_pair's_order": {"agree": 3, "disagree": 0}}, "r²SCAN against r²SCAN+rVV10": {"on_each_member's_sign": {"agree": 3, "disagree": 0}, "on_each_pair's_order": {"agree": 3, "disagree": 0}, "mean_difference": 0.12, "mean_absolute_difference_as_percent_of_the_mean_size": 0.9, "mean_absolute_difference_in_changes_between_members_as_percent_of_their_mean_size": 2.5}, "PBEsol against r²SCAN+rVV10": {"on_each_member's_sign": {"agree": 3, "disagree": 0}, "on_each_pair's_order": {"agree": 3, "disagree": 0}, "mean_difference": 0.867, "mean_absolute_difference_as_percent_of_the_mean_size": 6.7, "mean_absolute_difference_in_changes_between_members_as_percent_of_their_mean_size": 22.8}, "LDA against r²SCAN+rVV10": {"on_each_member's_sign": {"agree": 3, "disagree": 0}, "on_each_pair's_order": {"agree": 3, "disagree": 0}, "mean_difference": 0.347, "mean_absolute_difference_as_percent_of_the_mean_size": 2.7, "mean_absolute_difference_in_changes_between_members_as_percent_of_their_mean_size": 13.9}}}, {"quantity": "the wurtzite phase's e33, in C/m²", "methods_and_checks": ["DFT, for one domain at 0 K, from structures that the learned potential PET-MAD proposed. Each functional has its own relaxations. This quantity wasn't checked against measurements in GaN."], "members": [{"member": "-2%", "r²SCAN+rVV10": 0.86, "r²SCAN": 0.78, "PBEsol": 0.81, "LDA": 0.9}, {"member": "0%", "r²SCAN+rVV10": 1.2, "r²SCAN": 1.13, "PBEsol": 1.19, "LDA": 1.27}, {"member": "2%", "r²SCAN+rVV10": 1.5, "r²SCAN": 1.42, "PBEsol": 1.5, "LDA": 1.57}], "agreement": {"margin": 0.015, "all methods": {"on_each_member's_sign": {"agree": 3, "disagree": 0}, "on_each_pair's_order": {"agree": 3, "disagree": 0}}, "r²SCAN against r²SCAN+rVV10": {"on_each_member's_sign": {"agree": 3, "disagree": 0}, "on_each_pair's_order": {"agree": 3, "disagree": 0}, "mean_difference": -0.0767, "mean_absolute_difference_as_percent_of_the_mean_size": 6.5, "mean_absolute_difference_in_changes_between_members_as_percent_of_their_mean_size": 1.6}, "PBEsol against r²SCAN+rVV10": {"on_each_member's_sign": {"agree": 3, "disagree": 0}, "on_each_pair's_order": {"agree": 3, "disagree": 0}, "mean_difference": -0.02, "mean_absolute_difference_as_percent_of_the_mean_size": 1.7, "mean_absolute_difference_in_changes_between_members_as_percent_of_their_mean_size": 7.8}, "LDA against r²SCAN+rVV10": {"on_each_member's_sign": {"agree": 3, "disagree": 0}, "on_each_pair's_order": {"agree": 3, "disagree": 0}, "mean_difference": 0.06, "mean_absolute_difference_as_percent_of_the_mean_size": 5.1, "mean_absolute_difference_in_changes_between_members_as_percent_of_their_mean_size": 4.7}}}, {"quantity": "the wurtzite phase's d33 with its plane clamped, in pm/V", "methods_and_checks": ["DFT, for one domain at 0 K, from structures that the learned potential PET-MAD proposed. Each functional has its own relaxations. This quantity wasn't checked against measurements in GaN."], "members": [{"member": "-2%", "r²SCAN+rVV10": 2.28, "r²SCAN": 2.1, "PBEsol": 2.28, "LDA": 2.36}, {"member": "0%", "r²SCAN+rVV10": 3.59, "r²SCAN": 3.4, "PBEsol": 3.76, "LDA": 3.76}, {"member": "2%", "r²SCAN+rVV10": 5.01, "r²SCAN": 4.8, "PBEsol": 5.32, "LDA": 5.2}], "agreement": {"margin": 0.05, "all methods": {"on_each_member's_sign": {"agree": 3, "disagree": 0}, "on_each_pair's_order": {"agree": 3, "disagree": 0}}, "r²SCAN against r²SCAN+rVV10": {"on_each_member's_sign": {"agree": 3, "disagree": 0}, "on_each_pair's_order": {"agree": 3, "disagree": 0}, "mean_difference": -0.193, "mean_absolute_difference_as_percent_of_the_mean_size": 5.3, "mean_absolute_difference_in_changes_between_members_as_percent_of_their_mean_size": 1.1}, "PBEsol against r²SCAN+rVV10": {"on_each_member's_sign": {"agree": 3, "disagree": 0}, "on_each_pair's_order": {"agree": 3, "disagree": 0}, "mean_difference": 0.16, "mean_absolute_difference_as_percent_of_the_mean_size": 4.4, "mean_absolute_difference_in_changes_between_members_as_percent_of_their_mean_size": 11.4}, "LDA against r²SCAN+rVV10": {"on_each_member's_sign": {"agree": 3, "disagree": 0}, "on_each_pair's_order": {"agree": 3, "disagree": 0}, "mean_difference": 0.147, "mean_absolute_difference_as_percent_of_the_mean_size": 4.0, "mean_absolute_difference_in_changes_between_members_as_percent_of_their_mean_size": 4.0}}}, {"quantity": "the wurtzite phase's thickness coupling kt², in %", "methods_and_checks": ["DFT, for one domain at 0 K, from structures that the learned potential PET-MAD proposed. Each functional has its own relaxations. This quantity wasn't checked against measurements in GaN."], "members": [{"member": "-2%", "r²SCAN+rVV10": 1.8, "r²SCAN": 1.5, "PBEsol": 1.6, "LDA": 1.9}, {"member": "0%", "r²SCAN+rVV10": 3.6, "r²SCAN": 3.2, "PBEsol": 3.5, "LDA": 3.9}, {"member": "2%", "r²SCAN+rVV10": 5.8, "r²SCAN": 5.3, "PBEsol": 5.7, "LDA": 6.1}], "agreement": {"margin": 0.15, "all methods": {"on_each_member's_sign": {"agree": 3, "disagree": 0}, "on_each_pair's_order": {"agree": 3, "disagree": 0}}, "r²SCAN against r²SCAN+rVV10": {"on_each_member's_sign": {"agree": 3, "disagree": 0}, "on_each_pair's_order": {"agree": 3, "disagree": 0}, "mean_difference": -0.4, "mean_absolute_difference_as_percent_of_the_mean_size": 10.7, "mean_absolute_difference_in_changes_between_members_as_percent_of_their_mean_size": 5.0}, "PBEsol against r²SCAN+rVV10": {"on_each_member's_sign": {"agree": 3, "disagree": 0}, "on_each_pair's_order": {"agree": 3, "disagree": 0}, "mean_difference": -0.133, "mean_absolute_difference_as_percent_of_the_mean_size": 3.6, "mean_absolute_difference_in_changes_between_members_as_percent_of_their_mean_size": 2.5}, "LDA against r²SCAN+rVV10": {"on_each_member's_sign": {"agree": 3, "disagree": 0}, "on_each_pair's_order": {"agree": 3, "disagree": 0}, "mean_difference": 0.233, "mean_absolute_difference_as_percent_of_the_mean_size": 6.2, "mean_absolute_difference_in_changes_between_members_as_percent_of_their_mean_size": 5.0}}}, {"quantity": "the wurtzite phase's C33, in GPa", "methods_and_checks": ["DFT, for one domain at 0 K, from structures that the learned potential PET-MAD proposed. Each functional has its own relaxations. Against measurements, the stiffness of stress-free cells in r²SCAN+rVV10 had errors of −2 to +5% (5 values) in GaN."], "members": [{"member": "-2%", "r²SCAN+rVV10": 375.0, "r²SCAN": 371.0, "PBEsol": 356.0, "LDA": 380.0}, {"member": "0%", "r²SCAN+rVV10": 335.0, "r²SCAN": 331.0, "PBEsol": 316.0, "LDA": 338.0}, {"member": "2%", "r²SCAN+rVV10": 299.0, "r²SCAN": 296.0, "PBEsol": 282.0, "LDA": 302.0}], "agreement": {"margin": 1.5, "all methods": {"on_each_member's_sign": {"agree": 3, "disagree": 0}, "on_each_pair's_order": {"agree": 3, "disagree": 0}}, "r²SCAN against r²SCAN+rVV10": {"on_each_member's_sign": {"agree": 3, "disagree": 0}, "on_each_pair's_order": {"agree": 3, "disagree": 0}, "mean_difference": -3.67, "mean_absolute_difference_as_percent_of_the_mean_size": 1.1, "mean_absolute_difference_in_changes_between_members_as_percent_of_their_mean_size": 1.3}, "PBEsol against r²SCAN+rVV10": {"on_each_member's_sign": {"agree": 3, "disagree": 0}, "on_each_pair's_order": {"agree": 3, "disagree": 0}, "mean_difference": -18.3, "mean_absolute_difference_as_percent_of_the_mean_size": 5.5, "mean_absolute_difference_in_changes_between_members_as_percent_of_their_mean_size": 2.6}, "LDA against r²SCAN+rVV10": {"on_each_member's_sign": {"agree": 3, "disagree": 0}, "on_each_pair's_order": {"agree": 3, "disagree": 0}, "mean_difference": 3.67, "mean_absolute_difference_as_percent_of_the_mean_size": 1.1, "mean_absolute_difference_in_changes_between_members_as_percent_of_their_mean_size": 2.6}}}]}